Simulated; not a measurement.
{"formula": "CsBiMn2Br8", "space_group": "R32", "property": "magnetic ground state among collinear orders", "method": {"name": "r²SCAN+U+rVV10 (U = 1.7 eV on Mn)", "program": "dft", "known_error": "On oxides and halides with a U in our tests, it told rightly whether a magnet has a net moment or is an antiferromagnet in 158 of 184, missed measured ordered moments by 0.3 μB on average, and gave an order to 10 of 11 that really have none. Its competing phases and elements may have used any of our builds. Put on one zero, their energies agreed within 0.13 meV per atom in nine of ten, but about one magnetic run in fifty ended in another state."}, "notes": ["The moments are spins alone, and a site's is that within a sphere whose radius is about 0.4 of its atom's shortest bond.", "A label such as Br1 counts that element's sites, in the structure's order.", "The values with spin–orbit coupling rest on a further run, with no atom moved and the spins started along c. All the others leave it out.", "In our tests on five chlorides and bromides, the gap in r²SCAN with a U was up to 1.5 eV too narrow.", "With spin–orbit coupling a gap in r²SCAN+U+rVV10 is usually too narrow, so it needn't be nearer the real one than the gap without."], "caution": "Some of these results are doubtful; see the notes after them.", "structure": {"cell": {"a": 6.752, "c": 30.892}, "sites": [["Cs", "3a", 0, 0, 0], ["Bi", "3b", 0, 0, 0.5], ["Mn", "6c", 0, 0, 0.253], ["Br", "6c", 0, 0, 0.3316], ["Br", "18f", -0.0086, 0.3515, 0.2264]], "relaxed_in": "r²SCAN+U+rVV10 (U = 1.7 eV on Mn)", "starting_structure": "a calculated one from the Alexandria database"}, "values": {"magnetic_order": "antiferromagnetic", "kind_of_order_is_decided_in_this_method": true, "net_moment_μB_per_formula_unit": 0.0, "site_moments_μB": {"Mn": [4.35, -4.35], "Br1": [0.03, -0.03]}, "with_spin_orbit": {"sizes_of_spin_moments_μB": {"Mn": 4.35}}, "without_it_on_the_same_k_points": {"sizes_of_spin_moments_μB": {"Mn": 4.35}}, "list_of_orders": [{"order": "spins opposed in none of the Mn–Mn pairs at 6.31 Å and all at 6.61 Å", "energy_meV_per_magnetic_atom": -2.5}, {"order": "the ground state's order (spins opposed in all of the Mn–Mn pairs at 6.31 Å and all at 6.61 Å)", "energy_meV_per_magnetic_atom": -2.4}, {"order": "spins opposed in 2/3 of the Mn–Mn pairs at 6.31 Å and 2/3 at 6.61 Å", "energy_meV_per_magnetic_atom": -1.6}, {"order": "spins opposed in 1/3 of the Mn–Mn pairs at 6.31 Å and 2/3 at 6.61 Å", "energy_meV_per_magnetic_atom": -1.5}, {"order": "parallel spins", "energy_meV_per_magnetic_atom": 0}]}, "ground_state": {"method": "r²SCAN+U+rVV10", "program": "dft", "energy_above_hull_meV_per_atom": 114}, "notes_on_the_results": {"notes": ["By their coarse meshes of k-points, the list's energies can be several meV off.", "The crystal's relaxation moved far from the starting structure.", "Spins are opposed in all of the Mn–Mn pairs at 6.31 Å and in all at 6.61 Å. The spins form alternating (001) layers, 5.0 to 5.3 Å apart. With its spins parallel, the net moment is 10.00 μB per formula unit, which counts the spin outside the spheres too.", "This is the lowest state found from 13 collinear starts. The list's distances and energies, per Mn, are from rougher runs with fewer k-points, on the structure relaxed from parallel spins. With the full k-points, and relaxed only where that promised a gain, this state lies 2.5 meV per Mn below parallel spins. Relaxing this order promised next to no gain, so its structure is the one to which the parallel start relaxed. The list leaves out further states, from −1.4 up."]}}